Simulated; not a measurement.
{"formula": "KF", "space_group": "Pm-3m", "property": "electronic permittivity and Born charges", "method": {"name": "HSE06 perturbation theory, with the ions held, on the structure from r²SCAN", "program": "dft", "known_error": "In our tests of HSE06 on 19 crystals without moments, the electronic permittivity was typically 2% from the measured one, and at worst 35% too low."}, "notes": ["The indices and the reflectance, at normal incidence, hold well below the gap and above the vibrations, and the polarisability is by Clausius and Mossotti's relation.", "The structure's stability wasn't tested in HSE06.", "The remaining notes are on the crystal's structure and ground state.", "A real form can lie above another if it is made at high pressure or temperature. DFT can also misrank two forms, as r²SCAN puts rutile above anatase, and hcp Co above bcc.", "The gap of a halide in r²SCAN is typically 25 to 35% too narrow, by our tests."], "structure": {"cell": {"a": 3.179}, "sites": [["K", "1a", 0, 0, 0], ["F", "1b", 0.5, 0.5, 0.5]], "relaxed_in": "r²SCAN", "starting_structure": "a calculated one from the Materials Project"}, "values": {"electronic_permittivity": 2.06, "refractive_index": 1.44, "principal_refractive_indices": [1.436, 1.436, 1.436], "birefringence": 0.0, "reflectance_below_the_gap": 0.032, "electronic_polarisability_Å3_per_formula_unit": 2.01, "electronic_permittivity_tensor": [[2.06, 0, 0], [0, 2.06, 0], [0, 0, 2.06]], "born_charges_e": [{"site": "K", "mean": 1.17}, {"site": "F", "mean": -1.17}]}, "measured": ["Measured on KF (phase not stated): electronic permittivity 1.85 (4 K).", "Measured on KF (Fm-3m): electronic permittivity 1.85.", "Measured on KF (Fm-3m): electronic permittivity 1.86.", "Measured on KF (Fm-3m): refractive index 1.363 (at 589 nm).", "Measured on KF (cubic, Fm-3m): refractive index 1.38 (single crystal, at 300 nm, 298 K).", "Measured on KF (cubic, Fm-3m): refractive index 1.352."], "ground_state": {"method": "r²SCAN", "program": "dft", "energy_above_hull_meV_per_atom": 57, "magnetic_order": "none"}, "notes_on_the_results": {"notes": ["The remaining notes are on the crystal's structure and ground state.", "The crystal lies 57 meV per atom above another structure of this formula, a measured one (COD 9008652) in space group Fm-3m."]}, "run_times": {"this_property": ["HSE06 single point (2 atoms, 5×5×5 k-mesh): 8 s on 16 vCPUs (Intel Xeon).", "HSE06 DFPT permittivity and Born charges with their ground state (2 atoms, 5×5×5 k-mesh, further k-points of its own for the field's response): 9 s on 16 vCPUs (Intel Xeon).", "Together these used 4.5 vCPU-minutes."]}}